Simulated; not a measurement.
{"formula": "CuC3N7H4", "space_group": "P-1", "property": "refractive index and optical absorption", "method": {"name": "r²SCAN+rVV10 by independent particles, moved to HSE06's gap, without excitons, local fields, phonons or spin–orbit coupling", "program": "dft", "known_error": "We have no test on magnets, and in our tests on 54 other crystals with direct gaps over 1.2 eV, it missed the refractive index measured below the gap by 3% on average."}, "notes": ["The onsets share the error of HSE06's gap. In our tests on 44 magnetic insulators of 3d metals, HSE06 missed the measured gap, mostly an edge of absorption, by 0.7 eV on average, and was usually too wide.", "The remaining notes are on the crystal's structure and ground state.", "r²SCAN makes azides too stable beside N₂. So an azide can seem stable though the real one would release energy by giving off N₂.", "Without a U, the gap in r²SCAN+rVV10 of a compound with moments on an open d shell can be several times too narrow.", "r²SCAN+rVV10 can choose the wrong magnetic order, or give one to a crystal that really has none."], "caution": "Some of these results are doubtful; see the notes after them.", "values": {"refractive_index_at_long_wavelengths": 1.95, "electronic_permittivity": 3.81, "refractive_index_at_589_nm": 2.12, "refractive_index_at_589_nm_by_polarisation": {"at 35° from c": 1.84, "at 45° from a": 2.0, "at 11° from b": 2.48}, "birefringence_at_long_wavelengths": 0.47, "birefringence_at_589_nm": 0.635, "abbe_number": null, "onset_of_direct_absorption_at_1_per_μm_eV": 2.62, "onset_above_band_gap_eV": 0.13, "onset_of_direct_absorption_at_10_per_μm_eV": 2.64, "direct_absorption_at_589_nm_per_μm": 0, "efficiency_of_an_ideal_solar_cell_0.5_μm_thick_by_direct_absorption_percent": 9.6}, "structure": {"cell": {"a": 5.827, "b": 7.331, "c": 8.169, "alpha": 75.57, "beta": 74.93, "gamma": 82.43}, "sites": [["Cu", "2i", 0.2279, 0.4698, 0.0796], ["C", "2i", 0.1117, 0.4134, 0.6244], ["C", "2i", 0.2019, 0.3875, 0.4557], ["C", "2i", 0.4213, 0.2654, 0.4072], ["N", "2i", 0.0002, 0.312, 0.0514], ["N", "2i", 0.0552, 0.8399, 0.8574], ["N", "2i", 0.0852, 0.4767, 0.3328], ["N", "2i", 0.1142, 0.984, 0.7739], ["N", "2i", 0.4071, 0.9014, 0.1969], ["N", "2i", 0.4399, 0.7786, 0.1285], ["N", "2i", 0.4732, 0.6484, 0.0569], ["H", "2i", 0.1965, 0.3405, 0.7283], ["H", "2i", 0.3861, 0.1592, 0.3455], ["H", "2i", 0.489, 0.194, 0.5208], ["H", "2i", 0.4415, 0.6497, 0.6881]], "relaxed_in": "r²SCAN+rVV10", "starting_structure": "a measured one from the Crystallography Open Database"}, "ground_state": {"method": "r²SCAN+rVV10", "program": "dft", "energy_above_hull_meV_per_atom": 400, "magnetic_order": "antiferromagnetic"}, "notes_on_the_results": {"notes": ["Every transition is moved up by 1.60 eV, which makes the least direct gap 2.62 eV, as in HSE06. The band gap in HSE06 is 2.49 eV, and without phonons nothing is absorbed between the two.", "The transition across r²SCAN+rVV10's least direct gap is forbidden or nearly so: its Kane energy 2|p|²/m is under 0.01 eV. The first transition at that point whose mean Kane energy is 1 eV or more lies 2.97 eV higher. But absorption is strong just above that gap, so the transition across the least direct gap doesn't describe the edge.", "Up to 10 eV, the mean ε₂, smoothed, has 7 peaks, of which the lowest in energy and the most prominent are 3.8 at 2.8 eV, 3.5 at 5.5 eV, 6.9 at 6.9 eV and 5.6 at 7.4 eV.", "The mean index rises by 0.4164 from 656 to 486 nm, for an Abbe number of 2.7, which doesn't count, since the crystal absorbs at or near those wavelengths.", "Sunlight (AM1.5G) offers 6.3 mA/cm² above the band gap of 2.49 eV, of which a film 500 nm thick on a mirror, with no reflection at its front, absorbs 4.8 by direct transitions. With only the radiative loss of a perfect absorber with that gap, a film's efficiency would be 9.6%. That is as uncertain as the absorption near the edge.", "The shift exceeds the gap that it corrects, so the strength of the absorption near the edge is uncertain. Where that absorption is strong, the index is uncertain too, even at long wavelengths. In a magnet one shift for all transitions is crude, and those within an ion's own shell, which colour many such crystals, are missing. Local fields would lower the index and the absorption most for light polarised perpendicular to its layers. In our tests on four layered semiconductors, that index less the one within the layers was 0.2 to 0.6 too high, so a large birefringence may be half the real one, and a small one many times too small or of the wrong sign.", "The remaining notes are on the crystal's structure and ground state.", "Its volume ends 5% smaller than in the measured structure from which it began. The calculation leaves out thermal and zero-point expansion."]}, "run_times": {"this_property": ["HSE06 single point with band energies (60 atoms, 18 k-points, bands at 7 k-points, spin-polarised): 2.0 min on 32 vCPUs (AMD EPYC).", "r²SCAN+rVV10 single point with independent-particle optics, 2 runs (60 atoms, 72 k-points, spin-polarised): 2.9 min (1 k-point for the optics, 73 empty bands) and 96 min (152 empty bands) on 16 vCPUs (AMD EPYC).", "Together these used 27 vCPU-hours."]}}